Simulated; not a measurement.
{"formula": "PaSiB", "space_group": "P-6m2", "property": "electric field gradients and quadrupole couplings", "method": {"name": "r²SCAN", "program": "dft", "known_error": "In our tests on 74 crystals, 83 quadrupole couplings of various elements lay typically 10% from the measured ones, and within 25% four times in five, though small ones can be far off."}, "notes": ["The gradients are for atoms at rest. Vzz is the tensor's principal value of largest size. A coupling is the size of eQVzz/h, for the isotope's tabulated quadrupole moment Q (Stone, IAEA, INDC(NDS)-0833, 2021).", "Spin–orbit coupling is left out, which can move the gradients at and beside Pa. In our tests it moved some heavy elements' by next to nothing, and Bi's in Bi₂Se₃ by over half.", "The remaining notes are on the crystal's structure and ground state.", "Few compounds of Pa have been made, so a missing competing phase is likelier than usual.", "DFT can miss strong correlation in the 5f bands of protactinium, so the real states at the Fermi level may be quite different."], "caution": "Some of these results are doubtful; see the notes after them.", "structure": {"cell": {"a": 3.522, "c": 4.223}, "sites": [["Pa", "1a", 0, 0, 0], ["Si", "1d", "1/3", "2/3", 0.5], ["B", "1f", "2/3", "1/3", 0.5]], "relaxed_in": "r²SCAN", "starting_structure": "a calculated one from the Open Quantum Materials Database"}, "values": {"sites": {"Pa": {"Vzz_1e21_V_per_m2": null}, "Si": {"Vzz_1e21_V_per_m2": -1.96, "asymmetry": 0.0}, "B": {"Vzz_1e21_V_per_m2": -0.19, "asymmetry": 0.0, "Vzz_axis": "along c", "isotope": "11B", "quadrupole_coupling_size_MHz": 0.182, "highest_NQR_line_MHz": 0.091}}}, "ground_state": {"method": "r²SCAN", "program": "dft", "energy_above_hull_meV_per_atom": 13, "magnetic_order": "none"}, "notes_on_the_results": {"notes": ["In 10²¹ V/m², Vzz comes out as −5.48 (asymmetry 0.00) at Pa. That isn't given as a value, since the f shell may be partly filled, and this calculation can't be relied on for which of its orbitals are filled.", "By Löwdin's projections, B's p orbital along the axis of Vzz holds 0.92 electrons, and the two across it 0.89 each on average. These counts move charge from anions to cations, so they compare only between sites with like neighbours, and to about 0.03 electron. In our tests an imbalance of under 0.2 electron followed the gradient poorly.", "At Si, a coarser mesh of k-points may change the gradient by up to a quarter, or by 0.04 × 10²¹ V/m² where it is small."]}, "run_times": {"this_property": ["r²SCAN single point with electric field gradients (3 atoms, 27,648 k-points): 12 s on 16 vCPUs (AMD EPYC).", "r²SCAN single point with electric field gradients (3 atoms, 10,051 k-points): 17 s on 4 vCPUs (AMD EPYC).", "r²SCAN single point (3 atoms, 5,776 k-points): 11 s on 4 vCPUs (AMD EPYC).", "Together these used 5.1 vCPU-minutes."]}}